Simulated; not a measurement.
{"formula": "Mn4AlSiC2", "space_group": "P-6m2", "property": "magnetocrystalline anisotropy and orbital moments", "method": {"name": "r²SCAN with spin–orbit coupling, in the projected form, by second variation, summed by tetrahedra", "program": "dft", "known_error": "On 20 ferromagnetic metals in our tests, given their measured structures and orders, it had the measured easy direction for 16 and the anisotropy constant within a factor of two for 10, but another order can reverse its sign. r²SCAN has no unique form for spins that can tilt. On 60 random magnets with small cells, in the DFT code but with smearing, older PAW data and coarser k-meshes, the spin–orbit part in its multicollinear form, which we trust less, differed from the projected form's by a median of 21%, and had the other sign for 6. In the projected form, second variation came within 10% of self-consistent runs for 56 of the 58 of those that had both."}, "notes": ["The anisotropy is for 0 K, and includes the dipolar energy. We haven't tested the orbital moments against measurements.", "The remaining notes are on the crystal's structure and ground state.", "r²SCAN can give a metal moments that are too large, or that the real one lacks, and can choose the wrong order."], "values": {"anisotropy_constant_MJ_per_m3": 0.51, "anisotropy_energy_meV_per_magnetic_atom": 0.069, "easy_axis": "c", "direction_is_clear_of_the_k_point_error": true, "orbital_moments_μB": {"spins along c": {"Mn1": 0.026, "Mn2": 0.023}, "spins along a": {"Mn1": 0.02, "Mn2": 0.022}}}, "structure": {"cell": {"a": 2.841, "c": 12.417}, "sites": [["Mn", "2g", 0, 0, 0.3466], ["Mn", "2h", "1/3", "2/3", 0.1695], ["Al", "1a", 0, 0, 0], ["Si", "1d", "1/3", "2/3", 0.5], ["C", "2i", "2/3", "1/3", 0.2553]], "relaxed_in": "r²SCAN", "starting_structure": "a calculated one from the Open Quantum Materials Database"}, "ground_state": {"method": "r²SCAN", "program": "dft", "energy_above_hull_meV_per_atom": 78, "magnetic_order": "antiferromagnetic"}, "notes_on_the_results": {"notes": ["In the calculated order, spins are parallel out to 2.84 Å, and opposed in all of the Mn1–Mn1 pairs at 3.81 Å and in none of the Mn1–Mn2 pairs at 3.95 Å. An element's sites are numbered as they come in the structure. The real crystal's pattern can be another.", "Spin–orbit coupling is added to the collinear state by second variation. In r²SCAN the spin moments within atomic spheres are Mn1 ±2.21, Mn2 ±2.18, C ±0.24 μB.", "The easy axis is c. Spins at right angles to it, along a, cost 0.069 meV per magnetic atom more, so K = 0.51 MJ/m³, to within about 0.22 from the k-points and how they are summed.", "In meV per magnetic atom, the energy along a less that along c is made of +0.112 from spin–orbit coupling in second variation with smearing, +0.060 from removing the smearing and −0.102 from the dipolar fields between the atoms (without a sample's shape). Half the change in each element's spin–orbit energy is Mn +0.110, Al +0.001, Si −0.001, C +0.000. That splits what two elements cause together equally between them, and would add up to the first part if second order were exact. The shares leave out what removing the smearing adds, so they are at best a rough guide to which element causes the anisotropy.", "Orbital moments are means over a site's atoms, projected on orthogonalised (Löwdin) atomic orbitals, in second variation, and positive where parallel to the atom's spin.", "The dipolar part is summed over the spin density of the run without spin–orbit coupling. It leaves out each atom's field on itself, taking an atom to be all the points that lie nearest to it.", "In its projected form, r²SCAN sees the spin density only along the direction that is being tested, so a tilt of the spins away from that direction has no exchange field.", "The finest k-mesh has 13,689 points. The directions' energies are summed on it by tetrahedra, which have no smearing but converge more slowly with the k-mesh. The density, the spin and orbital moments and the elements' shares have a Gaussian smearing of 0.1 eV. The PAW data and the cutoff, of 528 eV, are the defaults of the DFT code."]}, "run_times": {"this_property": ["r²SCAN single point (8 atoms, 507 k-points, spin-polarised): 13 s on 4 vCPUs (Intel Xeon).", "NumPy and SciPy, dipolar sum over the spin density: 2 s on 4 vCPUs (Intel Xeon).", "r²SCAN single point with force-theorem magnetic anisotropy, continued from the converged state, 2 runs (8 atoms, 507 k-points, spin-polarised): 2.0 min (4,056-point k-mesh for the non-self-consistent bands) and 5.2 min (13,689-point k-mesh for the non-self-consistent bands) on 4 vCPUs (Intel Xeon).", "Together these used 30 vCPU-minutes."]}}